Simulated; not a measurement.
{"formula": "LaRh3Cu2", "space_group": "P6/mmm", "property": "relaxed structure and formation energy", "method": {"name": "r²SCAN", "program": "dft", "known_error": "On alloys and other crystals with few anions or none in our tests, it missed measured formation enthalpies by 0.05 eV per atom and volumes by 1.5% on average. Its competing phases and elements may have used any of our builds. Put on one zero, their energies agreed within 0.13 meV per atom in nine of ten, but about one magnetic run in fifty ended in another state."}, "notes": ["A learned potential took the relaxation's first steps, and DFT finished it. No distortion of lower symmetry was looked for, except any that an order of spins or orbitals brings, so the crystal may be unstable against one.", "The hull is built from a list of measured and predicted phases of these elements, in the same method. Most of those were relaxed by a learned potential and then loosely by DFT, which in a few left the potential's cell as it was.", "In our tests the cohesive energies of 22 transition metals missed by 0.4 eV per atom on average, and a compound carries its elements' errors in proportion.", "The states at the Fermi level are averaged over about 0.1 eV.", "The formation energy is relative to double hcp La, fcc Rh and fcc Cu.", "Our list of phases has no other structure of this formula, so none was compared."], "caution": "Some of these results are doubtful; see the notes after them.", "values": {"formation_energy_eV_per_atom": -0.355, "energy_above_hull_meV_per_atom": 17, "cohesive_energy_eV_per_atom": 5.03, "band_gap_eV": 0.0, "states_at_fermi_level_per_eV_per_atom": 0.72, "unenhanced_sommerfeld_coefficient_mJ_per_K2_per_mol_of_atoms": 1.69, "density_g_per_cm3": 9.63, "volume_Å3_per_atom": 16.51, "magnetic_order": "antiferromagnetic", "kind_of_order_is_decided_in_this_method": false, "net_moment_μB_per_formula_unit": 0.0, "dimensions_of_bonding": 3, "is_polar": false, "nearest_neighbours_Å": {"Rh–Cu": 2.54, "La–Cu": 3.07}, "neighbours": {"La": "6 Cu at 3.07 Å, 12 Rh at 3.34 Å and 2 La at 4.04 Å", "Rh": "4 Cu at 2.54 Å, 4 Rh at 2.66 Å and 4 La at 3.34 Å [icosahedron]", "Cu": "6 Rh at 2.54 Å, 3 La at 3.07 Å and 3 Cu at 3.07 Å"}, "lowest_mixture_of_other_formulas": [{"formula": "La3Rh7Cu2", "space_group": "R-3m", "share_of_atoms": 0.4, "formation_energy_eV_per_atom": -0.554, "structure_is_from": "Alexandria"}, {"formula": "LaRh4Cu", "space_group": "P-6m2", "share_of_atoms": 0.4, "formation_energy_eV_per_atom": -0.375, "structure_is_by_analogy": true}, {"formula": "Cu", "share_of_atoms": 0.2}], "energy_above_that_mixture_meV_per_atom": 17}, "structure": {"cell": {"a": 5.323, "c": 4.038}, "sites": [["La", "1a", 0, 0, 0], ["Rh", "3g", 0.5, 0, 0.5], ["Cu", "2c", "1/3", "2/3", 0]], "relaxed_in": "r²SCAN", "before_relaxation": {"source": "a calculated one from the Alexandria database", "space_group": "P6/mmm", "cell": {"a": 5.365, "c": 4.09}, "sites": [["La", "1a", 0, 0, 0], ["Rh", "3g", 0.5, 0, 0.5], ["Cu", "2c", "1/3", "2/3", 0]]}}, "notes_on_the_results": {"notes": ["The relaxed crystal is itself among the listed phases, one from Alexandria.", "The magnetic order is undecided, since the lowest states are too close to rank with confidence. Only some starts reach its moments, and DFT often gives such a metal moments that the real one lacks, so this one's may not be real."]}, "run_times": {"relaxation_and_ground_state": ["The learned potential PET-MAD, first guess at the structure, which DFT may not use (6 atoms): 14 s on 4 vCPUs (AMD EPYC).", "r²SCAN single point, 11 runs: from 6 s (6 atoms, 441 k-points, light settings) to 21 s (12 atoms, 245 k-points, spin-polarised, light settings) on 4 vCPUs (AMD EPYC), summing to 2.2 min.", "r²SCAN single point, 4 runs (12 atoms, spin-polarised): from 12 s (245 k-points, light settings) to 31 s (216 k-points, light settings) on 16 vCPUs (AMD EPYC), summing to 77 s.", "r²SCAN relaxation, 2 runs (6 atoms, 441 k-points, spin-polarised, 8 steps): 38 to 41 s each on 4 vCPUs (AMD EPYC).", "r²SCAN relaxation (12 atoms, 600 k-points, spin-polarised, 5 steps): 25 s on 16 vCPUs (AMD EPYC).", "r²SCAN single point with band energies (12 atoms, 600 k-points, bands at 112 k-points, spin-polarised): 25 s on 16 vCPUs (AMD EPYC).", "Together these used 49 vCPU-minutes."]}}